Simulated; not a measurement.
{"formula": "MnPdRuO6", "space_group": "C2/c", "property": "magnetic ground state among collinear orders", "method": {"name": "r²SCAN+U (U = 1.7 eV on Mn)", "program": "dft", "known_error": "On oxides and halides with a U in our tests, it told rightly whether a magnet has a net moment or is an antiferromagnet in 158 of 184, missed measured ordered moments by 0.3 μB on average, and gave an order to 10 of 11 that really have none. Its competing phases and elements may have used any of our builds. Put on one zero, their energies agreed within 0.13 meV per atom in nine of ten, but about one magnetic run in fifty ended in another state."}, "notes": ["The moments are spins alone, and a site's is that within a sphere whose radius is about 0.4 of its atom's shortest bond. That holds only a third to three quarters of a 4d or 5d ion's spin.", "A label such as O2 counts that element's sites, in the structure's order.", "With a U, an order of the d orbitals can distort a crystal far more than it really does."], "caution": "Some of these results are doubtful; see the notes after them.", "values": {"magnetic_order": "ferrimagnetic", "kind_of_order_is_decided_in_this_method": false, "net_moment_μB_per_formula_unit": 1.0, "magnetisation_T": 0.12, "site_moments_μB": {"Mn": 3.33, "Ru": -1.37, "O2": -0.13, "O3": -0.12, "O1": -0.18}, "list_of_orders_from_another_structure_or_filling": [{"order": "the ground state's order (spins opposed in all of the Mn–Ru pairs at 3.63 Å, none of the Mn–Mn pairs at 5.01 Å and none of the Ru–Ru pairs at 5.26 Å)", "energy_meV_per_magnetic_atom": -65}, {"order": "spins opposed in half of the Mn–Ru pairs at 3.63 Å, 2/3 of the Mn–Mn pairs at 5.01 Å and 1/3 of the Ru–Ru pairs at 5.26 Å", "energy_meV_per_magnetic_atom": -32}, {"order": "spins opposed in 2/3 of the Mn–Ru pairs at 3.63 Å, 2/3 of the Mn–Mn pairs at 5.01 Å and 2/3 of the Ru–Ru pairs at 5.26 Å", "energy_meV_per_magnetic_atom": -28}, {"order": "parallel spins", "energy_meV_per_magnetic_atom": 0}]}, "structure": {"cell": {"a": 5.107, "b": 8.531, "c": 8.714, "beta": 93.69}, "sites": [["Mn", "4a", 0, 0, 0], ["Pd", "4e", 0, 0.331, 0.25], ["Ru", "4e", 0, 0.6646, 0.25], ["O", "8f", 0.1416, 0.4971, 0.6292], ["O", "8f", 0.1565, 0.1705, 0.6262], ["O", "8f", 0.1676, 0.1659, 0.124]], "relaxed_in": "r²SCAN+U (U = 1.7 eV on Mn)", "starting_structure": "a calculated one from the Alexandria database"}, "ground_state": {"method": "r²SCAN+U", "program": "dft", "energy_above_hull_meV_per_atom": 98}, "notes_on_the_results": {"notes": ["By their coarse meshes of k-points, the list's energies can be several meV off.", "The runs in the list of orders had another structure, spin state or filling of the orbitals than the ground state, so their energies don't measure the coupling of its spins.", "The crystal's relaxation began in space group P-31c with 18 atoms in the primitive cell, and didn't keep that symmetry.", "The magnetic order is undecided, since the states that were compared may fill their orbitals differently. The values are for the one that ends lowest. Spins are opposed in all of the Mn–Ru pairs at 3.54 Å and in all at 3.60 Å.", "This is the lowest state found from ten collinear starts. The list's distances and energies, per Mn or Ru atom, are from rougher runs with fewer k-points, on the structure to which parallel spins first relaxed. With the two compared states relaxed and with the full k-points, this state lies 94 meV per Mn or Ru atom below parallel spins. The list leaves out further states, from −5.7 up.", "This order drops a symmetry axis through the Mn ions, whose partly filled d level can then take a filling of its orbitals that parallel spins may have missed. So its difference from parallel spins may not be a coupling of the spins, and the order is in doubt.", "Parallel spins gain 46 meV per Mn or Ru atom by a distortion that changes the crystal's symmetry, to which an opposed order led, and the comparison allows for that.", "The electrons with a U may settle in several states, and this is the lowest that a search found in this cell. The orbitals with a U have less symmetry than the starting structure, and the atoms were free to follow.", "The crystal has moments on Ru, which has no U, and in our tests on such compounds the gap in r²SCAN+U was typically a third of HSE06's.", "The ground state leaves out spin–orbit coupling, which is strong on Ru, and can change or remove the moments, and with them the order and any gap."]}}